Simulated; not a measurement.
{"formula": "CaLaIrO6", "space_group": "P-31c", "property": "Mössbauer parameters", "of": {"nucleus": "193Ir"}, "method": {"name": "r²SCAN", "program": "dft", "known_error": "These runs use the DFT code's usual PAW data, as the ground state did."}, "notes": ["The hyperfine field rests on the calculated magnetic order, leaves out its orbital and dipolar parts, which can be as large, and isn't given as a value. It has hardly been tested at this nucleus, and may be several times off.", "Spin–orbit coupling is left out, which can move the gradients at and beside Ir. In our tests it moved some heavy elements' by next to nothing, and Bi's in Bi₂Se₃ by over half.", "The gradients are those of the magnetic state, whose order, uneven filling of the orbitals or slight distortion can give a site a gradient or an asymmetry that the structure's symmetry forbids.", "The gradient at Ir depends on how its open d shell is filled, which spin–orbit coupling, left out here, can change. In our tests on four salts of Fe with nearly degenerate d orbitals, the splittings were mostly 1.6 to 3 times too large.", "The remaining notes are on the crystal's structure and ground state.", "Without a U, r²SCAN can turn an insulating oxide or halide with moments into a metal.", "The magnetic orders were compared without spin–orbit coupling, which is strong on Ir, and can change which is lowest.", "r²SCAN can give a metal moments that are too large, or that the real one lacks, and can choose the wrong order."], "caution": "The crystal's structure or ground state is in some doubt; see the notes after the results.", "values": {"sites": {"Ir": {"isomer_shift_mm_per_s": 1.61, "quadrupole_splitting_mm_per_s": 1.66, "Vzz_1e21_V_per_m2": 10.7, "asymmetry": 0, "Vzz_axis": "along c", "contact_hyperfine_field_T": null}}}, "structure": {"cell": {"a": 5.559, "c": 9.825}, "sites": [["Ca", "2c", "1/3", "2/3", 0.25], ["La", "2b", 0, 0, 0], ["Ir", "2d", "2/3", "1/3", 0.25], ["O", "12i", 0.0548, 0.3855, 0.6396]], "relaxed_in": "r²SCAN", "starting_structure": "a calculated one from the Alexandria database"}, "ground_state": {"method": "r²SCAN", "program": "dft", "energy_above_hull_meV_per_atom": 109, "magnetic_order": "ferromagnetic"}, "notes_on_the_results": {"notes": ["The parameters are for atoms at rest. Velocities are for the γ ray of 73 keV. The splitting has the sign of eQVzz, for the ground level's tabulated quadrupole moment Q of +751 mb (Stone, IAEA, INDC(NDS)-0833, 2021).", "At Ir the calculation gives a contact hyperfine field of −65.5 T, counted as positive along the crystal's net spin moment.", "By Löwdin's projections in the DFT code, Ir's d orbitals hold 6.43 electrons, and dxy + dx²−y² − (dxz + dyz)/2 − dz² is +0.08, with z along the axis of Vzz. These counts move charge from anions to cations, so they compare only between sites with like neighbours, and to about 0.03 electron. A positive imbalance makes Vzz more positive, but uneven p orbitals, which aren't counted, often outweigh it.", "The isomer shift is against Ir metal, from the density at the nucleus by a straight line that is fitted to the measured shifts of 7 sites. So few sites make the known error itself unsure, and five of them are complex ions, which we calculated in salts of our own choice.", "The remaining notes are on the crystal's structure and ground state.", "The Ir ions lie on a symmetry axis and, by a rough count from the net moment, may have their d level partly filled. Uniform strains that split it led to no clearly lower state, but no run started from a Jahn–Teller distortion that alternates from ion to ion. So r²SCAN could have missed a gap that needs such a distortion, or an order of the orbitals or charges."]}, "run_times": {"this_property": ["r²SCAN single point with electric field gradients (18 atoms, 1,008 k-points, spin-polarised): 53 s on 16 vCPUs (Intel Xeon).", "r²SCAN single point with electric field gradients on a coarser k-mesh as a check (18 atoms, 405 k-points, spin-polarised): 2.2 min on 4 vCPUs (Intel Xeon).", "r²SCAN single point (18 atoms, 384 k-points, spin-polarised): 45 s on 16 vCPUs (AMD EPYC).", "Together these used 35 vCPU-minutes."]}}